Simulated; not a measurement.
{"formula": "K2TiPoS2", "space_group": "Cmcm", "property": "electric field gradients and quadrupole couplings", "method": {"name": "r²SCAN+rVV10", "program": "dft", "known_error": "In our tests on 74 crystals, 83 quadrupole couplings of various elements lay typically 10% from the measured ones, and within 25% four times in five, though small ones can be far off."}, "notes": ["The gradients are for atoms at rest. Vzz is the tensor's principal value of largest size. A coupling is the size of eQVzz/h, for the isotope's tabulated quadrupole moment Q (Stone, IAEA, INDC(NDS)-0833, 2021).", "Spin–orbit coupling is left out, which can move the gradients at and beside Po. In our tests it moved some heavy elements' by next to nothing, and Bi's in Bi₂Se₃ by over half.", "We haven't compared a gradient at Po with measurement, so the known error doesn't cover it.", "The remaining notes are on the crystal's structure and ground state.", "Nearly all the compounds of Po from which the hull is built are copies of like elements' compounds, so a missing competing phase is likelier than usual.", "The ground state's two gaps alone don't show whether spin–orbit coupling has inverted the bands.", "Without spin–orbit coupling, the gap in r²SCAN+rVV10 of a compound of Pb, Bi or Po can be far wider than the real one, as it is in PbTe and Bi₂Te₃.", "With spin–orbit coupling a gap in r²SCAN+rVV10 is usually too narrow, unless the bands are inverted, so it needn't be nearer the real one than the gap without."], "caution": "Some of these results are doubtful; see the notes after them.", "values": {"sites": {"K": {"Vzz_1e21_V_per_m2": -1.36, "asymmetry": 0.82, "isotope": "39K", "quadrupole_coupling_size_MHz": 1.98, "highest_NQR_line_MHz": 1.1}, "Ti": {"Vzz_1e21_V_per_m2": 4.46, "asymmetry": 0.33, "Vzz_axis": "along b (towards a neighbouring Po)", "isotope": "49Ti", "quadrupole_coupling_size_MHz": 26.6, "highest_NQR_line_MHz": 5.65}, "Po": {"Vzz_1e21_V_per_m2": 12.9, "asymmetry": 0.27}, "S": {"Vzz_1e21_V_per_m2": 1.29, "asymmetry": 0.48, "isotope": "33S", "quadrupole_coupling_size_MHz": 2.16, "highest_NQR_line_MHz": 1.12}}}, "structure": {"cell": {"a": 11.448, "b": 9.256, "c": 6.521}, "sites": [["K", "8g", 0.1726, 0.1927, 0.25], ["Ti", "4c", 0, 0.5676, 0.25], ["Po", "4c", 0, 0.8561, 0.25], ["S", "8e", 0.3578, 0, 0]], "relaxed_in": "r²SCAN+rVV10", "starting_structure": "a guess, made by putting other elements into another crystal's structure, with its cell estimated from like compounds, by learned potentials and a fit to DFT's volumes"}, "ground_state": {"method": "r²SCAN+rVV10", "program": "dft", "energy_above_hull_meV_per_atom": 0, "magnetic_order": "none"}, "notes_on_the_results": {"notes": ["Where the asymmetry is near 1, Vzz's sign and axis say little."]}, "run_times": {"this_property": ["r²SCAN+rVV10 single point with electric field gradients (12 atoms, 120 k-points): 39 s on 4 vCPUs (Intel Xeon)."]}}